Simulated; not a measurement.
{"formula": "Rh3PtGe4", "space_group": "Pm", "property": "plasma frequency and Fermi velocity", "method": {"name": "r²SCAN", "program": "The DFT code and BoltzTraP2 26.3.1", "known_error": "In our tests on 28 metals, its plasma frequencies missed the measured ones by 13% in the median and were mostly too high, most of all in the magnets Fe and FeSn, at 1.7 and 2.6 times the measured."}, "notes": ["BoltzTraP2 interpolated the bands from 1220 irreducible k-points. The sums over the Fermi surface are at 300 K, without spin–orbit coupling. The plasma frequency is Drude's, unscreened. All electrons are taken to have one mean free path λ, which isn't calculated. Correlations that make electrons heavier are left out."], "structure": {"cell": {"a": 5.601, "b": 3.467, "c": 6.354, "beta": 90.26}, "sites": [["Rh", "1a", 0, 0, 0], ["Rh", "1a", 0.4993, 0, 0.9065], ["Rh", "1b", 0.5009, 0.5, 0.5023], ["Pt", "1b", 0.0025, 0.5, 0.4065], ["Ge", "1a", 0.3198, 0, 0.2723], ["Ge", "1a", 0.807, 0, 0.6364], ["Ge", "1b", 0.1966, 0.5, 0.7833], ["Ge", "1b", 0.6887, 0.5, 0.1274]], "relaxed_in": "r²SCAN", "starting_structure": "a calculated one from the Open Quantum Materials Database"}, "values": {"plasma_frequency_eV": 3.61, "rms_fermi_velocity_1e5_m_per_s": 5.17, "resistivity_times_mean_free_path_1e-16_ohm_m2": 21.8, "lowest_plasma_frequency_eV": 1.78, "highest_plasma_frequency_eV": 5.36, "resistivity_times_mean_free_path_along_best_axis_1e-16_ohm_m2": 10.8, "resistivity_times_mean_free_path_along_worst_axis_1e-16_ohm_m2": 70.0}, "ground_state": {"method": "r²SCAN", "program": "dft", "energy_above_hull_meV_per_atom": 0, "magnetic_order": "none"}, "notes_on_the_results": {"notes": ["The plasma frequency is 5.36 eV along b, 2.68 along c and 1.78 normal to the bc plane, with a root mean square of 3.61. On their own k-mesh, these sums have 0.29 states per eV and atom at the Fermi level.", "The resistivity times λ is 10.8 × 10⁻¹⁶ Ω m² along b, 32.0 along c and 70.0 along a, with a harmonic mean of 21.8."]}, "run_times": {"this_property": ["r²SCAN single point with band energies, 5 runs (8 atoms, 336 k-points): from 13 s (bands at 171 k-points) to 37 s (bands at 1,220 k-points) on 16 vCPUs (AMD EPYC), summing to 1.9 min.", "BoltzTraP2, band interpolation and Boltzmann transport, 3 runs (8 atoms, 4 bands): from 4 s (171 irreducible k-points) to 7 s (1,220 irreducible k-points) on 4 vCPUs (AMD EPYC), summing to 15 s.", "Together these used 31 vCPU-minutes."]}}